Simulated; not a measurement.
{"formula": "LiSc(BH4)4", "space_group": "Ccc2", "property": "elastic stiffness", "method": {"name": "r²SCAN, from the stresses under strains of about 1% with the atoms relaxed, at 0 K", "program": "dft", "known_error": "In our tests of r²SCAN on semiconductors and insulators without moments, the bulk modulus was typically 6% from the measured one (167 crystals), and the shear modulus 4%, mostly too high (57)."}, "notes": ["The constants are the independent ones, in Voigt's notation, with x along a and y in the plane of a and b.", "The remaining notes are on the crystal's structure and ground state.", "The gap in r²SCAN is typically 20 to 30% too narrow, by our tests."], "caution": "Some of these results are doubtful; see the notes after them.", "structure": {"cell": {"a": 7.929, "b": 8.878, "c": 11.776}, "sites": [["Li", "4a", 0, 0, -0.0188], ["Sc", "4b", 0, 0.5, 0.21], ["B", "8d", -0.0126, 0.2806, 0.3071], ["B", "8d", 0.2537, 0.4778, 0.0856], ["H", "8d", 0.0224, 0.1654, 0.8592], ["H", "8d", -0.051, 0.265, 0.2065], ["H", "8d", 0.1163, 0.4205, 0.0628], ["H", "8d", 0.1294, 0.3377, 0.3083], ["H", "8d", 0.108, 0.3803, 0.8438], ["H", "8d", 0.1424, 0.1211, 0.0768], ["H", "8d", 0.2253, 0.0861, 0.5239], ["H", "8d", 0.2581, 0.5217, 0.1849]], "relaxed_in": "r²SCAN", "starting_structure": "a calculated one from the Materials Project"}, "values": {"bulk_modulus_GPa": null, "shear_modulus_GPa": null, "young_modulus_GPa": null, "poisson_ratio": null, "elastically_stable": null, "elastic_constants_GPa": {"C11": 21.3, "C12": 7.1, "C13": 10.2, "C22": 15.2, "C23": 5.7, "C33": 18.2, "C44": 0.5, "C55": 1.5, "C66": 4.3}, "density_g_per_cm3": 0.89}, "ground_state": {"method": "r²SCAN", "program": "dft", "energy_above_hull_meV_per_atom": 6, "magnetic_order": "none"}, "notes_on_the_results": {"notes": ["Hill's mean would give a bulk modulus of 10.9 GPa and a shear modulus of 2.4 GPa. Those may be far off, and don't count as results, since the strain ε₄ costs too little to tell whether the crystal is mechanically stable."]}, "run_times": {"this_property": ["r²SCAN relaxation in a fixed cell for the elastic constants, 7 runs (44 atoms, 48 k-points): from 13 s (1 step) to 61 s (7 steps) on 16 vCPUs, summing to 4.2 min."]}}